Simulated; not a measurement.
{"formula": "C26H10F2N4Se2", "space_group": "P-1", "property": "effective masses", "method": {"name": "r²SCAN+rVV10 without spin–orbit coupling or phonons, as the bare bands' conductivity masses, averaged over each edge's carriers at 300 K", "program": "The DFT code and BoltzTraP2 26.3.1"}, "notes": ["A carrier's mass is the harmonic mean over directions.", "The distance to the next band is the least at one k-point, among the states within 0.1 eV of the edge.", "Coordinates of k are in the reciprocal axes of the conventional cell."], "caution": "Some of these results are doubtful; see the notes after them.", "values": {"electron_mass_mₑ": 1.9, "electron_masses_by_direction_mₑ": {"at 7° from the normal to the bc plane": 0.84, "at 8° from [01−1]": 2.8, "at 5° from [011]": 29}, "electron_density_of_states_mass_mₑ": 2.9, "effective_density_of_conduction_states_at_300_K_per_cm3": 1.2e+20, "conduction_bottom_at": "zone-boundary point k = (0, 0.5, 0.5)", "distance_to_the_next_conduction_band_eV": 2.25, "hole_mass_mₑ": 3.7, "hole_masses_by_direction_mₑ": {"at 4° from the normal to the ac plane": 1.8, "at 6° from c": 4.9, "at 4° from a": 29}, "hole_density_of_states_mass_mₑ": 4.4, "effective_density_of_valence_states_at_300_K_per_cm3": 2.3e+20, "valence_top_at": "zone-boundary point k = (0.5, 0, 0)", "distance_to_the_next_valence_band_eV": 0.42}, "structure": {"cell": {"a": 6.942, "b": 7.843, "c": 9.097, "alpha": 80.69, "beta": 89.21, "gamma": 87.6}, "sites": [["C", "2i", 0.0055, 0.4489, 0.3576], ["C", "2i", 0.0477, 0.6619, 0.5203], ["C", "2i", 0.0574, 0.6196, 0.3726], ["C", "2i", 0.1159, 0.737, 0.25], ["C", "2i", 0.1312, 0.6901, 0.1062], ["C", "2i", 0.1661, 0.9092, 0.2549], ["C", "2i", 0.2982, 0.0326, 0.7414], ["C", "2i", 0.3061, 0.0993, 0.8749], ["C", "2i", 0.3496, 0.1312, 0.608], ["C", "2i", 0.364, 0.2659, 0.8778], ["C", "2i", 0.4127, 0.2991, 0.6076], ["C", "2i", 0.4173, 0.3654, 0.744], ["C", "2i", 0.4736, 0.4207, 0.4846], ["H", "2i", 0.0065, 0.4076, 0.2494], ["H", "2i", 0.2486, 0.9033, 0.7442], ["H", "2i", 0.2651, 0.0203, 0.9783], ["H", "2i", 0.3405, 0.0816, 0.5037], ["H", "2i", 0.3647, 0.3166, 0.9817], ["N", "2i", 0.1479, 0.6564, 0.9871], ["N", "2i", 0.2089, 0.0516, 0.248], ["Se", "2i", 0.5, 0.4053, 0.281], ["F", "2i", 0.0966, 0.8207, 0.5357]], "relaxed_in": "r²SCAN+rVV10", "starting_structure": "a measured one from the Crystallography Open Database"}, "ground_state": {"method": "r²SCAN+rVV10", "program": "dft", "energy_above_hull_meV_per_atom": 394, "magnetic_order": "none"}, "notes_on_the_results": {"notes": ["The gap of these bands, 0.41 eV, is well under HSE06's with spin–orbit coupling, 0.81, so their edges may be other states than the real ones, or have other shapes.", "The remaining notes are on the crystal's structure and ground state.", "Its volume ends 7% smaller than in the measured structure from which it began. The calculation leaves out thermal and zero-point expansion.", "In r²SCAN+rVV10, a gap as narrow as this crystal's is often half the real one, or less."], "on_the_method": {"known_error": "We have no test on crystals of molecules or on bands as narrow as its holes', whose masses depend strongly on the functional, and whose real carriers often hop as small polarons."}}, "run_times": {"this_property": ["r²SCAN+rVV10 single point with band energies, 5 runs (44 atoms, 48 k-points): from 21 s (bands at 61 k-points) to 62 s (bands at 320 k-points) on 16 vCPUs, summing to 3.1 min.", "BoltzTraP2, band interpolation and Boltzmann transport (44 atoms, 3 bands, 584 irreducible k-points): 7 s on 4 vCPUs (AMD EPYC).", "Together these used 51 vCPU-minutes."]}}